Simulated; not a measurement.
{"formula": "VSb3(PO4)6", "space_group": "R3", "property": "effective masses", "method": {"name": "r²SCAN+U without spin–orbit coupling or phonons, as the bare bands' conductivity masses, averaged over each edge's carriers at 300 K", "program": "The DFT code and BoltzTraP2 26.3.1"}, "notes": ["A carrier's mass is the harmonic mean over directions.", "The distance to the next band is the least at one k-point, among the states within 0.1 eV of the edge.", "A density-of-states mass is that of one band with both spins which would hold as many carriers.", "The moments are held in their order, which a real crystal may have lost at 300 K. Another order, even of nearly the same energy, can halve or double a heavy mass.", "Values are capped at 50 mₑ. A heavier mass is only rough, and the interpolation's noise can make it far too light.", "These masses can depend strongly on the U, and with the same U two codes differed by a quarter in one of our tests. Real carriers in such a crystal may hop as small polarons, which are left out.", "Coordinates of k are in the reciprocal axes of the conventional cell.", "The remaining notes are on the crystal's structure and ground state.", "In our tests on oxides, the gap in r²SCAN with a U missed measured ones by 0.5 eV on average, and was about as often too wide as too narrow.", "r²SCAN+U can choose the wrong magnetic order, or give one to a crystal that really has none."], "caution": "Some of these results are doubtful; see the notes after them.", "structure": {"cell": {"a": 8.324, "c": 22.268}, "sites": [["V", "3a", 0, 0, 0.0041], ["Sb", "3a", 0, 0, 0.2146], ["Sb", "3a", 0, 0, 0.5002], ["Sb", "3a", 0, 0, 0.7094], ["P", "9b", 0.0026, 0.2859, 0.106], ["P", "9b", -0.0022, 0.713, 0.6087], ["O", "9b", 0.0808, 0.219, 0.7601], ["O", "9b", -0.0071, 0.8013, 0.5483], ["O", "9b", 0.081, 0.22, 0.058], ["O", "9b", -0.0236, 0.806, 0.2692], ["O", "9b", 0.1444, 0.4598, 0.8338], ["O", "9b", 0.1899, 0.7536, 0.6224], ["O", "9b", 0.1996, 0.7539, 0.3251], ["O", "9b", 0.1299, 0.497, 0.1152]], "relaxed_in": "r²SCAN+U (U = 1 eV on V)", "starting_structure": "a calculated one from the Materials Project"}, "values": {"electron_mass_mₑ": 0.79, "electron_masses_by_direction_mₑ": {"in the ab plane": 0.81, "along c": 0.77}, "electron_density_of_states_mass_mₑ": 0.7, "effective_density_of_conduction_states_at_300_K_per_cm3": 1.5e+19, "conduction_bottom_at": "Γ", "distance_to_the_next_conduction_band_of_its_spin_eV": 0.11, "distance_to_the_conduction_bottom_of_the_other_spin_eV": 0.01, "hole_mass_mₑ": "over 50", "hole_masses_by_direction_mₑ": {"in the ab plane": "over 50", "along c": "over 50"}, "hole_density_of_states_mass_mₑ": 20, "effective_density_of_valence_states_at_300_K_per_cm3": 2.3e+21, "valence_top_at": "zone-boundary point k = (0.5, 0, 0.5)", "distance_to_the_next_valence_band_of_its_spin_eV": 0.0, "distance_to_the_valence_top_of_the_other_spin_eV": 2.09}, "ground_state": {"method": "r²SCAN+U", "program": "dft", "energy_above_hull_meV_per_atom": 0, "magnetic_order": "ferromagnetic", "kind_of_order_is_decided_in_this_method": false}, "notes_on_the_results": {"notes": ["Holes, whose edge lies at the zone-boundary point k = (0.5, 0, 0.5): 65 mₑ in the ab plane and 3100 along c, with a harmonic mean of 96. Their density-of-states mass, that of one band with both spins which would hold as many carriers as all their valleys do, is 20.1 mₑ. At the edge's own wavevector, the next band of its spin lies 0.05 eV lower. Among the states within 0.1 eV of the edge, that vertical distance falls to zero. The other spin's edge lies about 2.09 eV lower.", "The gap of these bands, 1.70 eV, is well under HSE06's, 2.93, but HSE06 can overstate the gaps of such compounds, so either may be the nearer.", "The interpolation failed our checks on a uniform k-mesh of 125 points, so these masses are from one of 343, with any finer points near the band edges.", "The remaining notes are on the crystal's structure and ground state.", "The crystal's relaxation moved far from the starting structure.", "The magnetic order is undecided, since the lowest states are too close to rank with confidence. The spins lie 8.3 Å or more apart and hardly couple, so they would be paramagnetic at all but the lowest temperatures."], "on_the_method": {"known_error": "We have no test on magnets or on bands as narrow as its holes', whose masses depend strongly on the functional and the U, and whose real carriers often hop as small polarons."}}, "run_times": {"this_property": ["r²SCAN+U single point with band energies, 10 runs (34 atoms, 108 k-points, spin-polarised): from 40 s (bands at 23 k-points) to 5.4 min (bands at 320 k-points) on 16 vCPUs (AMD EPYC), summing to 28 min.", "BoltzTraP2, band interpolation and Boltzmann transport, 2 runs (34 atoms, 5 bands): 3 s (220 irreducible k-points) and 6 s (619 irreducible k-points) on 4 vCPUs (Intel Xeon).", "Together these used 7.4 vCPU-hours."]}}